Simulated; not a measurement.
{"formula": "Zr2Ni2AlBi", "space_group": "I-42d", "property": "dielectric response", "method": {"name": "r²SCAN perturbation theory, at 0 K", "program": "dft", "known_error": "In our tests of r²SCAN on salts of Pb or Bi, without spin–orbit coupling, the static permittivity was typically 17% from the measured one and up to 68% (12 crystals), and the electronic permittivity was typically 26% too low where it was over 10 (6 crystals)."}, "notes": ["The indices and the reflectance, at normal incidence, hold well below the gap and above the vibrations, and the polarisability is by Clausius and Mossotti's relation. A single permittivity is a mean over directions, and the single index and the reflectance follow from the mean electronic permittivity. The principal indices are listed lowest first, and the birefringence is their spread.", "Tensors have x along a and y in the plane of a and b, and a Born tensor is that of the atom at its site's listed position, with a row for each direction of the field.", "The listed frequencies are harmonic, at Γ and transverse, with each degenerate set given once. Stability away from Γ wasn't calculated.", "The static permittivity is for a cell that keeps its shape, so it leaves out any part from a piezoelectric strain.", "The remaining notes are on the crystal's structure and ground state.", "In an intermetallic compound, boride, carbide or silicide of a transition metal, the gap in r²SCAN can be too wide as well as too narrow."], "caution": "Some of these results are doubtful; see the notes after them.", "values": {"static_permittivity": 26.6, "electronic_permittivity": 20.7, "ionic_permittivity": 5.86, "refractive_index": 4.55, "principal_refractive_indices": [4.545, 4.545, 4.568], "birefringence": 0.023, "reflectance_below_the_gap": 0.409, "electronic_polarisability_Å3_per_formula_unit": 23.4, "static_permittivity_tensor": [[26.4, 0, 0], [0, 26.4, 0], [0, 0, 26.9]], "electronic_permittivity_tensor": [[20.7, 0, 0], [0, 20.7, 0], [0, 0, 20.9]], "born_charges_e": [{"site": "Zr", "mean": 2.57, "tensor": [[2.74, 0.53, 0], [0.5, 2.39, 0], [0, 0, 2.59]]}, {"site": "Ni", "mean": -3.65, "tensor": [[-3.66, 0, 0], [0, -3.66, -0.3], [0, -0.56, -3.62]]}, {"site": "Al", "mean": 1.24, "tensor": [[1.31, 0.16, 0], [-0.16, 1.31, 0], [0, 0, 1.1]]}, {"site": "Bi", "mean": 0.91, "tensor": [[0.89, -0.25, 0], [0.25, 0.89, 0], [0, 0, 0.96]]}], "infrared_active_frequencies_cm-1": [84, 105, 129, 133, 165, 178, 201, 205, 226, 236, 236, 287, 296, 309], "permittivity_that_each_adds": [0.02, 0.01, 0.01, 0.09, 0.42, 0.13, 0.98, 0.45, 1.22, 1.24, 0.9, 0.11, 0.25, 0.04], "other_optical_frequencies_cm-1": [82, 168, 175, 178, 193, 204, 215, 230, 325], "highest_polar_longitudinal_frequency_cm-1": 310}, "structure": {"cell": {"a": 6.09, "c": 12.172}, "sites": [["Zr", "8c", 0, 0, 0.2425], ["Ni", "8d", 0.2361, 0.25, 0.125], ["Al", "4a", 0, 0, 0], ["Bi", "4b", 0, 0, 0.5]], "relaxed_in": "r²SCAN", "starting_structure": "a calculated one from the Open Quantum Materials Database"}, "ground_state": {"method": "r²SCAN", "program": "dft", "energy_above_hull_meV_per_atom": 0, "magnetic_order": "none"}, "notes_on_the_results": {"notes": ["The k-mesh may be coarse for the vibrations. It wasn't refined further, since a small error in their forces would change the static permittivity by under 4%.", "The least direct gap is only 0.69 eV in r²SCAN, whose gaps are usually too narrow, and spin–orbit coupling is left out, so the electronic permittivity and the figures that follow from it may be far off.", "Of the 5.86 that the ions add to the mean permittivity, 1.24 comes from the vibration at 236 cm⁻¹ (kinetic energy 48% Ni and 43% Zr), 1.22 from that at 226 cm⁻¹ (57% Zr and 33% Ni) and 0.98 from that at 201 cm⁻¹ (75% Ni and 22% Zr). The lowest vibration that adds 0.1 or more is at 165 cm⁻¹ (67% Ni and 26% Zr), and adds 0.42. The polar vibrations' mean frequency, weighted by what each adds and taken over inverse squares, is 215 cm⁻¹.", "The lowest optical vibration's kinetic energy is 72% Bi and 24% Zr, and the highest one's 86% Al and 13% Zr."]}, "run_times": {"this_property": ["r²SCAN DFPT Γ-point phonons, permittivity and Born charges with their ground state (12 atoms, 200 k-points, further k-points of its own for the field's response): 1.8 min on 16 vCPUs (AMD EPYC)."]}}